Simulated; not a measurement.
{"formula": "Nb4PtC2", "space_group": "Cmcm", "property": "relaxed structure and formation energy", "method": {"name": "r²SCAN", "program": "dft", "known_error": "On alloys and other crystals with few anions or none in our tests, it missed measured formation enthalpies by 0.05 eV per atom and volumes by 1.5% on average. Its competing phases and elements may have used any of our builds. Put on one zero, their energies agreed within 0.13 meV per atom in nine of ten, but about one magnetic run in fifty ended in another state."}, "notes": ["A learned potential took the relaxation's first steps, and DFT finished it. No distortion of lower symmetry was looked for, except any that an order of spins or orbitals brings, so the crystal may be unstable against one.", "The values with spin–orbit coupling rest on a further run, with no atom moved. All the others leave it out.", "The hull is built from a list of measured and predicted phases of these elements, in the same method. Most of those were relaxed by a learned potential and then loosely by DFT, which in a few left the potential's cell as it was.", "In our tests the cohesive energies of 22 transition metals missed by 0.4 eV per atom on average, and a compound carries its elements' errors in proportion.", "The states at the Fermi level are averaged over about 0.1 eV.", "A label such as Nb1 counts that element's sites, in the structure's order.", "The formation energy is relative to bcc Nb, fcc Pt and graphite.", "Our list of phases has no other structure of this formula, so none was compared."], "structure": {"cell": {"a": 3.252, "b": 10.771, "c": 11.357}, "sites": [["Nb", "4a", 0, 0, 0], ["Nb", "4c", 0, 0.416, 0.25], ["Nb", "8f", 0, 0.2599, 0.6036], ["Pt", "4c", 0, 0.1094, 0.25], ["C", "8f", 0, 0.3672, 0.0616]], "relaxed_in": "r²SCAN", "before_relaxation": {"source": "a calculated one from the Alexandria database", "space_group": "Cmcm", "cell": {"a": 3.254, "b": 10.857, "c": 11.465}, "sites": [["Nb", "4a", 0, 0, 0], ["Nb", "4c", 0, 0.4142, 0.25], ["Nb", "8f", 0, 0.2602, 0.6032], ["Pt", "4c", 0, 0.1092, 0.25], ["C", "8f", 0, 0.3673, 0.0616]]}}, "values": {"formation_energy_eV_per_atom": -0.635, "energy_above_hull_meV_per_atom": 34, "cohesive_energy_eV_per_atom": 7.3, "band_gap_eV": 0.0, "states_at_fermi_level_per_eV_per_atom": 0.43, "unenhanced_sommerfeld_coefficient_mJ_per_K2_per_mol_of_atoms": 1.01, "density_g_per_cm3": 9.86, "volume_Å3_per_atom": 14.21, "magnetic_order": "none", "formation_energy_with_spin_orbit_eV_per_atom": -0.634, "band_gap_with_spin_orbit_eV": 0.0, "states_at_fermi_level_with_spin_orbit_per_eV_per_atom": 0.42, "dimensions_of_bonding": 3, "is_polar": false, "nearest_neighbours_Å": {"Nb–C": 2.18, "Nb–Pt": 2.64}, "neighbours": {"Nb1": "4 C at 2.28 Å, 12 Nb at 3.04 to 3.39 Å and 2 Pt at 3.07 Å", "Nb2": "2 C at 2.20 Å (152° apart), 2 Pt at 2.64 Å and 10 Nb (4 at 3.00, 2 at 3.25 and 4 at 3.39 Å) [1 more Pt at 3.30 Å]", "Nb3": "3 C (2 at 2.18 and 1 at 2.20 Å), 2 Pt at 2.72 Å and 10 Nb at 2.87 to 3.32 Å", "Pt": "8 Nb (2 at 2.64, 4 at 2.72 and 2 at 3.07 Å)", "C": "6 Nb (2 at 2.18, 2 at 2.20 and 2 at 2.28 Å) [CNb₆ octahedron, angles 82 to 99°]"}, "shortest_distances_of_other_pairs_Å": {"Pt–Pt": 3.25}, "lowest_mixture_of_other_formulas": [{"formula": "Nb6C5", "space_group": "P3_112", "share_of_atoms": 0.393, "formation_energy_eV_per_atom": -0.702, "structure_is_by_analogy": true}, {"formula": "Nb2C", "space_group": "Pnma", "share_of_atoms": 0.321, "formation_energy_eV_per_atom": -0.591, "structure_is_from": "the Materials Project"}, {"formula": "NbPt", "space_group": "P4/mmm", "share_of_atoms": 0.286, "formation_energy_eV_per_atom": -0.71, "structure_is_by_analogy": true}], "energy_above_that_mixture_meV_per_atom": 34}, "notes_on_the_results": {"notes": ["Through its 4 C, Nb1 shares edges with 4 Nb, and corners with 12 Nb (Nb–C–Nb 94 to 175°). Through its 2 C, Nb2 shares corners with 10 Nb (Nb–C–Nb 86 to 162°). Through its 3 C, Nb3 shares edges with 3 Nb, and corners with 9 Nb (Nb–C–Nb 86 to 175°). That count leaves out Pt.", "No lower state came from starting with parallel spins."]}, "run_times": {"relaxation_and_ground_state": ["The learned potential PET-MAD, first guess at the structure, which DFT may not use (14 atoms): 9 s on 4 vCPUs (AMD EPYC).", "r²SCAN single point, 2 runs (14 atoms): 12 s (225 k-points, light settings) and 16 s (48 k-points, spin-polarised) on 4 vCPUs.", "r²SCAN single point, 3 runs (14 atoms): from 10 s (225 k-points, spin-polarised, light settings) to 13 s (450 k-points) on 16 vCPUs (Intel Xeon), summing to 33 s.", "r²SCAN relaxation (14 atoms, 192 k-points, 6 steps): 14 s on 16 vCPUs (Intel Xeon).", "r²SCAN single point with band energies (14 atoms, 240 k-points, bands at 223 k-points): 19 s on 16 vCPUs (Intel Xeon).", "r²SCAN single point with density of states (14 atoms, 96 k-points, 768-point k-mesh for the density of states): 10 s on 16 vCPUs (Intel Xeon).", "r²SCAN+SOC single point with density of states (14 atoms, 96 k-points, 768-point k-mesh for the density of states): 41 s on 16 vCPUs (Intel Xeon).", "Together these used 34 vCPU-minutes."]}}